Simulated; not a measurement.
{"formula": "CH3ClN4O4", "space_group": "P2_1/c", "property": "effective masses", "method": {"name": "r²SCAN+rVV10 without spin–orbit coupling or phonons, as the bare bands' conductivity masses, averaged over each edge's carriers at 300 K", "program": "The DFT code and BoltzTraP2 26.3.1"}, "notes": ["A carrier's mass is the harmonic mean over directions.", "The distance to the next band is the least at one k-point, among the states within 0.1 eV of the edge.", "A density-of-states mass gives the effective density of states at 300 K, and can lie under the conductivity mass where a band isn't parabolic.", "Values are capped at 50 mₑ. A heavier mass is only rough, and the interpolation's noise can make it far too light.", "Coordinates of k are in the reciprocal axes of the conventional cell.", "The remaining notes are on the crystal's structure and ground state.", "In a crystal of molecules, the gap in r²SCAN+rVV10 was typically 35 to 45% narrower than by G₀W₀ in our tests."], "caution": "Some of these results are doubtful; see the notes after them.", "structure": {"cell": {"a": 4.814, "b": 7.301, "c": 15.54, "beta": 104.17}, "sites": [["C", "4e", 0.0855, 0.2153, 0.1175], ["H", "4e", 0.129, 0.7225, 0.4238], ["H", "4e", 0.134, 0.5566, 0.6673], ["H", "4e", 0.2654, 0.0198, 0.6118], ["N", "4e", 0.2168, 0.0715, 0.1605], ["N", "4e", 0.2786, 0.1529, 0.634], ["N", "4e", 0.488, 0.1149, 0.2018], ["N", "4e", 0.4743, 0.7168, 0.8146], ["Cl", "4e", 0.292, 0.2272, 0.408], ["O", "4e", 0.1081, 0.2405, 0.8198], ["O", "4e", 0.2095, 0.058, 0.4431], ["O", "4e", 0.2622, 0.1214, 0.9648], ["O", "4e", 0.4115, 0.7141, 0.0977]], "relaxed_in": "r²SCAN+rVV10", "starting_structure": "a measured one from the Crystallography Open Database"}, "values": {"electron_mass_mₑ": 23, "electron_masses_by_direction_mₑ": {"along a": 12, "along b": 25, "normal to the ab plane": "over 50"}, "electron_density_of_states_mass_mₑ": 16, "effective_density_of_conduction_states_at_300_K_per_cm3": 1.6e+21, "conduction_bottom_at": "Γ", "distance_to_the_next_conduction_band_eV": 0.0, "hole_mass_mₑ": 16, "hole_masses_by_direction_mₑ": {"along a": 5.6, "along b": "over 50", "normal to the ab plane": "over 50"}, "hole_density_of_states_mass_mₑ": 23, "effective_density_of_valence_states_at_300_K_per_cm3": 2.8e+21, "valence_top_at": "near k = (0.5, 0.17, 0)", "distance_to_the_next_valence_band_eV": 0.0}, "ground_state": {"method": "r²SCAN+rVV10", "program": "dft", "energy_above_hull_meV_per_atom": 684, "magnetic_order": "none"}, "notes_on_the_results": {"notes": ["Electrons, whose edge lies at Γ: 11.6 mₑ along a, 25.2 along b and 170 normal to the ab plane, with a harmonic mean of 22.8. Their density-of-states mass, with all bands and valleys, is 16.2 mₑ. Two bands meet at the edge, to within 5 meV.", "Holes, whose edge lies at a point near k = (0.5, 0.17, 0): 5.63 mₑ along a, 150 along b and 420 normal to the ab plane, with a harmonic mean of 16.1. Their density-of-states mass, with all bands and valleys, is 23.3 mₑ. Two bands meet at the edge, to within 5 meV.", "HSE06 puts the valence top at zone-boundary point k = (0.5, 0.5, −0.5), so the holes' masses may differ from these.", "The remaining notes are on the crystal's structure and ground state.", "Its volume ends 5% smaller than in the measured structure from which it began. The calculation leaves out thermal and zero-point expansion."], "on_the_method": {"known_error": "We have no test on crystals of molecules or on bands as narrow as its electrons' and holes', whose masses depend strongly on the functional, and whose real carriers often hop as small polarons."}}, "run_times": {"this_property": ["r²SCAN+rVV10 single point with band energies, 5 runs (52 atoms, 24 k-points): from 6 s (bands at 2 k-points) to 2.5 min (bands at 320 k-points) on 16 vCPUs, summing to 4.5 min.", "BoltzTraP2, band interpolation and Boltzmann transport (52 atoms, 18 bands, 161 irreducible k-points): 4 s on 4 vCPUs (Intel Xeon).", "Together these used 72 vCPU-minutes."]}}